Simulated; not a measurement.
{"formula": "BaS", "space_group": "Fm-3m", "property": "a first look at the mean thermal expansion and, from orthorhombic up, each axis's", "method": {"name": "quasi-harmonic phonons in a learned potential, starting from the crystal as relaxed in r²SCAN+rVV10", "program": "the learned potential PET-MAD", "settings": {"potential": "PET-MAD"}, "run_in": "PET-MAD", "by_quantity": ["bulk modulus: PET-MAD, Reuss's bound at 300 K, on a structure that the potential relaxed and DFT didn't", "Grüneisen parameter, linear thermal expansion: PET-MAD, quasi-harmonic to first order, on a structure that the potential relaxed and DFT didn't, at 300 K", "heat capacity: PET-MAD, quasi-harmonic to first order, at constant pressure, on a structure that the potential relaxed and DFT didn't, at 300 K", "mean linear thermal expansion: PET-MAD, quasi-harmonic to first order, on a structure that the potential relaxed and DFT didn't"], "in_general": "The potential, not DFT, relaxes the crystal, whose phonons are calculated with it pulled and pushed. Grüneisen's relation gives the expansion, at the volume of 0 K. A potential's phonons can change erratically with strain. Which axis expands most is often wrong. The potential gives the forces and stresses. Our own scripts relax the crystal and take its compliance and force constants by finite differences, phonopy interpolates those, and the scripts sum over the modes.", "caveats": ["This first-order formula was chosen here over the full quasi-harmonic one because it matched measured expansions better, and this crystal may have been among those compared."]}, "values": {"mean_linear_thermal_expansion_at_300_K_by_a_learned_potential_in_10⁻⁶/K": 12.2, "mean_linear_thermal_expansion_from_300_to_1000_K_by_a_learned_potential_in_10⁻⁶/K": 12.5, "mean_Grüneisen_parameter_at_300_K_by_a_learned_potential": 1.35, "thermal_pressure_coefficient_at_300_K_by_a_learned_potential_in_MPa/K": 1.62, "Reuss_bulk_modulus_at_300_K_by_a_learned_potential_in_GPa": "43.2 (and 45.1 at 0 K without vibrations)", "heat_capacity_at_constant_pressure_at_300_K_by_a_learned_potential_in_J/(K·mol_of_atoms)": 24.3, "thermal_expansion_along_a_at_300_K_by_a_learned_potential_in_10⁻⁶/K": 12.2, "thermal_expansion_along_b_at_300_K_by_a_learned_potential_in_10⁻⁶/K": 12.2, "thermal_expansion_along_c_at_300_K_by_a_learned_potential_in_10⁻⁶/K": 12.2}, "structure": {"cell": {"a": 6.392}, "sites": [["Ba", "4a", 0, 0, 0], ["S", "4b", 0.5, 0.5, 0.5]], "relaxed_in": "r²SCAN+rVV10", "starting_structure": "a measured one from the Crystallography Open Database"}, "notes_on_the_results": {"notes": ["Thermal expansion, quasi-harmonic to first order, in the learned potential PET-MAD, which learned r²SCAN. The potential itself relaxed the crystal, to 33.02 Å³ per atom, and every value here is for that structure, which DFT didn't relax. The phonons are on a dense mesh, with the crystal pulled and pushed a little. It leaves out electrons, spins, defects, melting and other changes of phase, and any anharmonicity beyond the modes' shift with strain.", "At 300 K the mean linear coefficient is 12.2 × 10⁻⁶/K. The mean coefficient is 9.0 at 100 K, 11.5 at 200 K, 12.4 at 400 K, 12.5 at 500 K, 12.6 at 700 K, 12.6 at 1000 K and 12.7 at 1300 K, and averages 12.5 from 300 to 1000 K. The modes and the stiffness are kept as at 0 K, so a real crystal's coefficient usually rises further when hot.", "At 300 K the coefficient is the mean Grüneisen parameter, 1.35, times the heat capacity, 1.20 J/(K cm³), over three times the bulk modulus, 44.5 GPa by Reuss's bound, all at the volume that zero-point motion gives at 0 K. The first two multiply to the thermal pressure coefficient, by which the pressure rises at fixed volume: 1.62 MPa/K.", "The lower half of the modes, at 84 cm⁻¹ on average and with 94% of their kinetic energy on Ba, have a Grüneisen parameter of 1.04, and add 4.8 × 10⁻⁶/K to the mean coefficient. For the upper half (182 cm⁻¹, 94% on S) those are 1.69 and 7.4.", "Zero-point motion changes the static crystal's volume by +0.39%, and warming to 300 K by a further +0.81%. That takes the bulk modulus from the static crystal's 45.1 GPa to 43.2. The heat capacity at 300 K is 24.0 J/(K·mol of atoms) at constant volume, and 24.3 at constant pressure."]}, "run_times": {"this_calculation": ["The learned potential PET-MAD, relaxation (2 atoms): 10 s on 4 vCPUs (AMD EPYC).", "The learned potential PET-MAD, relaxation, and quasi-harmonic phonons in supercells (2-atom unit cell): 25 s on 4 vCPUs (AMD EPYC).", "Together these used 2.3 vCPU-minutes."]}}